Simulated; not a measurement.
{"material": "amorphous Sb₁₇Ge₁₅Te₆₈", "family": "infrared chalcogenide glasses", "design": {"base": "Te", "second": "Ge", "second_percent": 15, "third": "Sb", "third_percent": 17, "fourth": null, "fourth_percent": 0}, "nominal_atomic_percent": {"Ge": 15.0, "Sb": 17.0, "Te": 68.0}, "method": "A learned potential (a NEP) cooled 6 melts of about 99 atoms (starting temperature 1200 K) at 0.7 to 2.1 K/ps, under 0.3 GPa, and another, PET-MAD, annealed them. r²SCAN+rVV10 then relaxed each glass's atoms and volume at 0 K. The melts were cooled under a load, which was chosen to bring six trial glasses near their measured densities. So fast a quench leaves more disorder than a real glass has, and the composition may really crystallise or unmix. VASP then calculated the cells in r²SCAN+rVV10 at one k-point, without spin. A cell counts as relaxed if no force is over 0.15 eV/Å. A learned potential proposes how the ions follow a strain or a field, and directions in which it slides are pinned. That can leave one cell's modulus a fifth too high. The moduli are Voigt's averages, an upper bound. Neighbours are counted within 0.4 Å of the sum of their covalent radii but not across four-membered rings, and their means are over the atoms. The mean bond length averages each kind of bond's median. The formation energy is from the elements' crystals and molecules, whose runs had their own cutoff and k-meshes, with no correction. The electrons' responses are plain r²SCAN's. The spectrum is of independent electrons on a finer mesh, with the empty bands raised by HSE06's shift. Tauc's line is fitted where α is 100,000 to 400,000 per cm. The index is at 1550 nm, from that spectrum alone. The index leaves out the defects' absorption, below the Tauc gap or under 0.25 eV in r²SCAN. A nearly gapless cell's index can be a fifth from the others'.", "check_against_measurements": {"summary": "Against measurements on chalcogenide films and glasses, this method's mean error, and its root-mean-square error in a change, were: density 3% low and 4% (32 cases, and 1 with no value); Young's modulus 14% low and 20% (32 cases); index 7% high and 11% (18 cases); dielectric constant κ 4% high and 24% (8 cases, and 2 with no value); Tauc gap 22% low and 29% (27 cases). Over amorphous materials of all sorts, they were 1% high and 2% for 50 bond lengths, and 1% high and 13% for 53 coordination numbers. Between like materials the Tauc gap did no better than predicting no change. There were too few cases to judge dielectric constant κ. No formation energy or thermal conductivity was compared.", "properties": {"density": {"bar": "met", "least_change_taken_as_resolved": "10%"}, "Young's modulus": {"bar": "missed, with an error in a change of 20%, against a bar of 13% and 44% for predicting no change", "least_change_taken_as_resolved": "22%"}, "refractive index": {"bar": "missed, with an error in a change of 11%, against a bar of 3.5% and 22% for predicting no change", "least_change_taken_as_resolved": "13%"}, "mean bond length": {"bar": "missed, with an error in a change of 2.7% among films, against a bar of 2% and 22% for predicting no change", "least_change_taken_as_resolved": "4%"}, "mean coordination number": {"bar": "missed, with an error in a change of 13% (15% among films), against a bar of 10% and 69% for predicting no change", "least_change_taken_as_resolved": "17%"}}, "failed": {"Tauc gap, between like materials": "an error in a change of 29%, against a bar of 9% and 24% for predicting no change"}}, "remarks": ["Tauc's line is fitted to the cells' mean r²SCAN spectrum of independent electrons, raised by that much, where α is 100,000 to 400,000 cm⁻¹."], "caution": "Some of these results are doubtful; see the notes after them.", "density_g_per_cm3": {"mean": 5.685, "standard_error": 0.025, "cells": 5}, "youngs_modulus_gpa": {"mean": 21.403, "standard_error": 0.978, "cells": 5}, "refractive_index": {"mean": 4.78, "standard_error": 0.098, "cells": 3}, "tauc_gap_ev": {"mean": 0.631, "standard_error": 0.036, "cells": 3}, "mean_coordination": {"mean": 2.684, "standard_error": 0.03, "cells": 5}, "mean_bond_length_angstrom": {"mean": 2.801, "standard_error": 0.008, "cells": 5}, "formation_energy_ev_per_atom": {"mean": 0.035, "standard_error": 0.002, "cells": 5}, "reuss_lower_bound_on_youngs_modulus_gpa": 17.705, "neighbours": {"Ge": {"Ge": {"number": 0.053, "median_distance_angstrom": 2.495}, "Te": {"number": 3.52, "median_distance_angstrom": 2.656}}, "Sb": {"Sb": {"number": 0.048, "median_distance_angstrom": 2.916}, "Te": {"number": 3.357, "median_distance_angstrom": 2.915}}, "Te": {"Ge": {"number": 0.781, "median_distance_angstrom": 2.656}, "Sb": {"number": 0.834, "median_distance_angstrom": 2.915}, "Te": {"number": 0.686, "median_distance_angstrom": 2.861}}}, "spectrum": {"note": "Near and below the gap it includes the defect states that so fast a quench leaves.", "photon_energy_ev": [0.1, 0.6, 1.1, 1.6, 2.1, 2.6, 3.1, 3.6], "epsilon_2": [0.0, 4.195, 8.426, 15.772, 19.726, 19.861, 17.072, 14.007]}, "notes_on_the_results": {"remarks": ["2 of the 6 melts showed Bragg peaks at first, and ended amorphous only when cooled again, faster.", "1 of the 6 melts ended with crystallites or stacked layers, and is left out.", "Cell 1 gave no response to a field. Its ε∞ was very uneven or far too large, as a level in the gap can make it, and is left out.", "Cell 2 gave no response to a field. The electrons didn't reach self-consistency.", "Cell 3 gave no response to a field. Its gap in r²SCAN is under 0.25 eV, which is too narrow for a finite field.", "HSE06's highest filled and lowest empty levels at Γ, which may be a defect's, lie 0.66, 0.75, 0.25 eV apart in the cells. It puts the six levels on each side of the gap 0.28 eV further apart, on average, than r²SCAN does.", "The cells' own indices are 4.966, 4.645, 4.739, and those cells' mean density is 5.658 g/cm³.", "These cells' mean spectrum absorbs at the index's wavelength (α is about 50,000 cm⁻¹), so that figure is the real part."]}, "run_times": ["melt and quench on a learned NEP in LAMMPS, and an anneal on PET-MAD-S 1.6, 6 runs (97 to 103 atoms): 1,008 to 1,525 s each on 4 vCPUs (AMD EPYC).", "r²SCAN+rVV10 relaxation in VASP, 5 runs (97 to 103 atoms): 887 to 2,025 s each on 16 vCPUs (AMD EPYC, Intel Xeon).", "r²SCAN response to a field in VASP (97 atoms): 4,030 s on 16 vCPUs (AMD EPYC).", "r²SCAN+rVV10 force constants in VASP (97 atoms): 568 s on 16 vCPUs (AMD EPYC).", "r²SCAN+rVV10 elastic constants in VASP, 5 runs (97 to 103 atoms): 1,242 to 1,749 s each on 16 vCPUs (AMD EPYC).", "HSE06 levels in VASP, 3 runs (97 to 103 atoms): 169 to 275 s each on 16 vCPUs (AMD EPYC).", "r²SCAN optical spectrum in VASP, 3 runs (97 to 103 atoms): 714 to 906 s each on 16 vCPUs (AMD EPYC).", "r²SCAN response to a field in VASP, with no result, 2 runs: 132 to 10,755 s each on 16 vCPUs (AMD EPYC)."]}